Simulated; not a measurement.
{"pair": "Lu–Re", "atomic_numbers": [71, 75], "series": ["Short-range repulsion between Lu and another atom", "Short-range repulsion between Re and another atom"], "about": "The energy of two neutral atoms as they're pushed together, over that of the separate atoms in the same method. It sets how an ion scatters and slows in plasma etching, sputtering and implantation. Each value is that of the lowest electronic state found with the nuclei at rest. A real collision can be too fast to stay in that state, and can eject electrons, and in a solid the neighbours change the last few eV.", "method": "All-electron calculations in PySCF, spin-unrestricted, with scalar relativity (spin-free X2C), Gaussian nuclei, density fitting and no spin–orbit coupling. The basis is Dyall's uncontracted all-electron triple-zeta one, to which we added even-tempered diffuse functions, and d and f functions in its gaps. It has no counterpoise correction. Of the functionals, r²SCAN is the main one, and only ωB97M-V has a term for dispersion.", "search": "At each distance r²SCAN searched the spins and the numbers of filled σ, π, δ and φ orbitals, in the like double-zeta basis, with real orbitals and the symmetry C2v. It moved one electron at a time, tried the neighbouring distances' configurations and orbitals, and tried opposite spins on the two atoms. The other methods ranked up to twelve of its configurations within 2 eV of its lowest, in that basis. Its own lowest few and each of theirs were then run in the triple-zeta basis, where each method gives its lowest. They all start from r²SCAN's orbitals, so they can miss a state that it puts higher or lacks, as where Hartree–Fock would part the two spins further, or slide into another of the same symmetry. No solution's stability was tested, so one may be a saddle point, and too high. For each free atom, up to eight within 2 eV were run in every method. A d-block atom was also run from every high-spin filling of its s and d orbitals, and of their hybrids. Under about 100 eV, Hartree–Fock then made a like search of its own for the pair, and gives the lower of its two results. MP2 and CCSD(T) weren't run on that search's states.", "correlated_methods": "CCSD(T) is unrestricted MP2 in the triple-zeta basis, plus the difference between CCSD(T) and MP2 in the double-zeta one, without its highest empty orbitals. For the pair it's the lowest over the configurations that are lowest in r²SCAN, ωB97M-V or MP2. A run with an amplitude over 0.6 has broken down, and isn't counted, for the pair or for an atom. CCSD(T) also needs the same Hartree–Fock determinant in both bases. So under 100 eV it isn't given where a jump in the difference between their MP2 correlation energies suggests otherwise, as at about 0.2% of points. MP2 and CCSD(T) correlate the outer 30 of the 146 electrons, and are given only at distances where a gap still lies between those and the rest. In MP2 tests of four heavy pairs that freeze shallow shells, that raised the repulsion by up to 4% at 20 to 110 eV, and by up to 16% at a few eV.", "formulas": "ZBL, Kr–C and Molière aren't calculations of this pair. They're the general screened Coulomb formulas that simulators of sputtering and implantation use, with the last two on Firsov's screening length, as in SDTrimSP's manual (Mutzke et al., report IPP 2019-02).", "numerical_checks": "A sample of 89 pairs was searched again, about twice as widely. Atoms with open d shells are the hardest to search, and there is one such atom in 39 of those pairs, and two in 14. Of the sample's 1845 distances, the second search was over 0.05 eV lower at 5 (at worst by 0.08 eV, for Mg–La at 2.2 Å, or 4% of its energy of 2.11 eV), and the first at 4 (at worst by 0.12 eV, for Br–Zr at 2 Å, or 7.1% of its energy of -1.67 eV). At 24 test geometries of 12 pairs, a much finer grid, exact integrals on the same density, and dropping fewer nearly dependent functions each moved r²SCAN's repulsion by at most 0.004 eV, and at most 0.7%.", "lab_check": "This sort of pair hasn't been checked against measurements, which we have only for pairs of noble gases. Pairs of noble gases missed our check against 26 curves of 14 pairs, which were fitted to the scattering of fast beams between 1954 and 1974, and mostly come from one review (Leonas, Sov. Phys. Usp. 15, 266 (1973)). At the middles of those curves, from 0.4 to 78 eV, r²SCAN's closest approach is off by a mean 5.4% (the mark was 5%, the signed mean is +3.7% and the worst 13%), CCSD(T)'s by 5.4% and the ZBL formula's by 9.7%. In its changes between pairs, of a mean 0.61 Å, r²SCAN is off by 21% (the mark was a third), with the right sign in 219 of the 222 over 0.1 Å.", "doubts": ["All the methods lack spin–orbit coupling, which is strong in Re. In rough tests of six pairs with W, Pt, Pb or Bi (smeared r²SCAN without spin, in the double-zeta basis), it raised the repulsion by 8 to 48% at 2 to 5 eV, and moved it by up to 5% near 35 eV, and by at most 0.6% over 200 eV. So the last few eV are probably too low, and the free atom's spin needn't be the real one's.", "Some of these results are doubtful; see the notes after them."], "free_atoms_in_r²SCAN": {"Lu": {"spin": 1, "highest_filled_level_eV": -2.62}, "Re": {"spin": 5, "highest_filled_level_eV": -4.91}}, "energies_eV": [{"distance_Å": 0.4, "r²SCAN": 10125.2, "LDA": 10108.1, "PBE0": 10119.3, "ωB97M-V": 10124.4, "Hartree–Fock": 10119.0, "MP2": 10123.6, "CCSD(T)": 10122.5, "ZBL": 11933.9, "Kr–C": 10047.1, "Molière": 12384.9}, {"distance_Å": 0.45, "r²SCAN": 7055.7, "LDA": 7041.2, "PBE0": 7052.7, "ωB97M-V": 7056.9, "Hartree–Fock": 7056.9, "ZBL": 8362.7, "Kr–C": 6930.9, "Molière": 8862.3}, {"distance_Å": 0.5, "r²SCAN": 4963.5, "LDA": 4951.5, "PBE0": 4960.7, "ωB97M-V": 4964.1, "Hartree–Fock": 4963.4, "ZBL": 5995.8, "Kr–C": 4891.8, "Molière": 6434.4}, {"distance_Å": 0.6, "r²SCAN": 2521.3, "LDA": 2512.8, "PBE0": 2519.8, "ωB97M-V": 2521.9, "Hartree–Fock": 2520.9, "ZBL": 3249.4, "Kr–C": 2570.9, "Molière": 3499.5}, {"distance_Å": 0.7, "r²SCAN": 1347.7, "LDA": 1341.3, "PBE0": 1346.9, "ωB97M-V": 1348.7, "Hartree–Fock": 1348.5, "ZBL": 1857.0, "Kr–C": 1424.2, "Molière": 1960.4}, {"distance_Å": 0.8, "r²SCAN": 756.7, "LDA": 751.4, "PBE0": 756.6, "ωB97M-V": 758.2, "Hartree–Fock": 760.2, "MP2": 757.9, "CCSD(T)": 759.5, "ZBL": 1104.6, "Kr–C": 818.6, "Molière": 1121.5}, {"distance_Å": 0.9, "r²SCAN": 435.5, "LDA": 431.2, "PBE0": 435.9, "ωB97M-V": 437.3, "Hartree–Fock": 440.9, "MP2": 436.2, "CCSD(T)": 438.6, "ZBL": 678.6, "Kr–C": 482.9, "Molière": 651.8}, {"distance_Å": 1.0, "r²SCAN": 255.6, "LDA": 252.0, "PBE0": 256.3, "ωB97M-V": 257.5, "Hartree–Fock": 262.2, "MP2": 255.7, "CCSD(T)": 258.6, "ZBL": 428.5, "Kr–C": 290.3, "Molière": 383.6}, {"distance_Å": 1.1, "r²SCAN": 152.4, "LDA": 149.3, "PBE0": 153.3, "ωB97M-V": 154.4, "Hartree–Fock": 159.8, "MP2": 152.0, "CCSD(T)": 155.3, "ZBL": 277.3, "Kr–C": 176.9, "Molière": 228.0}, {"distance_Å": 1.2, "r²SCAN": 91.53, "LDA": 88.64, "PBE0": 92.47, "ωB97M-V": 93.51, "Hartree–Fock": 99.34, "MP2": 90.76, "CCSD(T)": 94.24, "ZBL": 183.4, "Kr–C": 109.0, "Molière": 136.7}, {"distance_Å": 1.3, "r²SCAN": 54.69, "LDA": 52.0, "PBE0": 55.62, "ωB97M-V": 56.62, "Hartree–Fock": 62.6, "MP2": 53.72, "CCSD(T)": 57.15, "ZBL": 123.7, "Kr–C": 67.73, "Molière": 82.51}, {"distance_Å": 1.4, "r²SCAN": 32.15, "LDA": 29.6, "PBE0": 33.03, "ωB97M-V": 33.99, "Hartree–Fock": 39.92, "MP2": 31.05, "CCSD(T)": 34.3, "ZBL": 84.93, "Kr–C": 42.37, "Molière": 50.1}, {"distance_Å": 1.5, "r²SCAN": 18.43, "LDA": 16.01, "PBE0": 19.25, "ωB97M-V": 20.18, "Hartree–Fock": 25.96, "MP2": 17.21, "CCSD(T)": 20.26, "ZBL": 59.26, "Kr–C": 26.66, "Molière": 30.58}, {"distance_Å": 1.6, "r²SCAN": 10.29, "LDA": 7.976, "PBE0": 11.05, "ωB97M-V": 11.94, "Hartree–Fock": 16.95, "MP2": 8.948, "CCSD(T)": 11.8, "ZBL": 41.93, "Kr–C": 16.85, "Molière": 18.74}, {"distance_Å": 1.8, "r²SCAN": 1.983, "LDA": 0.218, "PBE0": 2.777, "ωB97M-V": 3.802, "Hartree–Fock": 7.549, "MP2": 1.908, "CCSD(T)": 3.432, "ZBL": 21.76, "Kr–C": 6.813, "Molière": 7.124}, {"distance_Å": 2.0, "r²SCAN": -1.005, "LDA": -2.681, "PBE0": -0.392, "ωB97M-V": 0.535, "Hartree–Fock": 3.483, "MP2": -1.035, "CCSD(T)": 0.113, "ZBL": 11.72, "Kr–C": 2.79, "Molière": 2.742}, {"distance_Å": 2.2, "r²SCAN": -2.12, "LDA": -3.524, "PBE0": -1.573, "ωB97M-V": -0.766, "Hartree–Fock": 1.566, "MP2": -1.344, "CCSD(T)": -1.13, "ZBL": 6.492, "Kr–C": 1.154, "Molière": 1.066}], "closest_approach": {"about": "The turning point of a head-on collision with that energy in the centre-of-mass frame, by interpolating each method's energies.", "values": [{"energy_eV": 1, "distance_Å": {"r²SCAN": 1.847, "LDA": 1.767, "PBE0": 1.888, "ωB97M-V": 1.958, "MP2": 1.84, "CCSD(T)": 1.925, "ZBL": 2.874, "Kr–C": 2.233, "Molière": 2.214}, "formulas'_errors_in_%_of_r²SCAN's_distance": {"ZBL": 55.6, "Kr–C": 20.9, "Molière": 19.8}, "of_the_methods_but_Hartree–Fock": {"spread_in_%_of_r²SCAN's_distance": 10.3, "against_ZBL": "all stop the atoms closer together"}}, {"energy_eV": 3, "distance_Å": {"r²SCAN": 1.761, "LDA": 1.704, "PBE0": 1.791, "ωB97M-V": 1.835, "Hartree–Fock": 2.038, "MP2": 1.755, "CCSD(T)": 1.818, "ZBL": 2.472, "Kr–C": 1.984, "Molière": 1.981}, "formulas'_errors_in_%_of_r²SCAN's_distance": {"ZBL": 40.4, "Kr–C": 12.7, "Molière": 12.5}, "of_the_methods_but_Hartree–Fock": {"spread_in_%_of_r²SCAN's_distance": 7.5, "against_ZBL": "all stop the atoms closer together"}}, {"energy_eV": 10, "distance_Å": {"r²SCAN": 1.605, "LDA": 1.569, "PBE0": 1.617, "ωB97M-V": 1.633, "Hartree–Fock": 1.729, "MP2": 1.583, "CCSD(T)": 1.63, "ZBL": 2.053, "Kr–C": 1.715, "Molière": 1.73}, "formulas'_errors_in_%_of_r²SCAN's_distance": {"ZBL": 28.0, "Kr–C": 6.9, "Molière": 7.8}, "of_the_methods_but_Hartree–Fock": {"spread_in_%_of_r²SCAN's_distance": 4.0, "against_ZBL": "all stop the atoms closer together"}}, {"energy_eV": 30, "distance_Å": {"r²SCAN": 1.413, "LDA": 1.398, "PBE0": 1.418, "ωB97M-V": 1.424, "Hartree–Fock": 1.466, "MP2": 1.406, "CCSD(T)": 1.426, "ZBL": 1.7, "Kr–C": 1.474, "Molière": 1.504}, "formulas'_errors_in_%_of_r²SCAN's_distance": {"ZBL": 20.4, "Kr–C": 4.4, "Molière": 6.5}, "of_the_methods_but_Hartree–Fock": {"spread_in_%_of_r²SCAN's_distance": 2.0, "against_ZBL": "all stop the atoms closer together"}}, {"energy_eV": 100, "distance_Å": {"r²SCAN": 1.183, "LDA": 1.177, "PBE0": 1.184, "ωB97M-V": 1.187, "Hartree–Fock": 1.199, "MP2": 1.181, "CCSD(T)": 1.188, "ZBL": 1.356, "Kr–C": 1.218, "Molière": 1.262}, "formulas'_errors_in_%_of_r²SCAN's_distance": {"ZBL": 14.7, "Kr–C": 3.0, "Molière": 6.7}, "of_the_methods_but_Hartree–Fock": {"spread_in_%_of_r²SCAN's_distance": 0.9, "against_ZBL": "all stop the atoms closer together"}}, {"energy_eV": 300, "distance_Å": {"r²SCAN": 0.97, "LDA": 0.967, "PBE0": 0.97, "ωB97M-V": 0.971, "Hartree–Fock": 0.974, "MP2": 0.97, "CCSD(T)": 0.972, "ZBL": 1.081, "Kr–C": 0.993, "Molière": 1.047}, "formulas'_errors_in_%_of_r²SCAN's_distance": {"ZBL": 11.5, "Kr–C": 2.5, "Molière": 8.0}, "of_the_methods_but_Hartree–Fock": {"spread_in_%_of_r²SCAN's_distance": 0.4, "against_ZBL": "all stop the atoms closer together"}}, {"energy_eV": 1000, "distance_Å": {"r²SCAN": 0.751, "LDA": 0.75, "PBE0": 0.751, "ωB97M-V": 0.751, "Hartree–Fock": 0.751, "ZBL": 0.82, "Kr–C": 0.763, "Molière": 0.821}, "formulas'_errors_in_%_of_r²SCAN's_distance": {"ZBL": 9.2, "Kr–C": 1.6, "Molière": 9.3}, "of_the_methods_but_Hartree–Fock": {"spread_in_%_of_r²SCAN's_distance": 0.2, "against_ZBL": "all stop the atoms closer together"}}, {"energy_eV": 3000, "distance_Å": {"r²SCAN": 0.574, "LDA": 0.573, "PBE0": 0.573, "ωB97M-V": 0.574, "Hartree–Fock": 0.573, "ZBL": 0.614, "Kr–C": 0.575, "Molière": 0.626}, "formulas'_errors_in_%_of_r²SCAN's_distance": {"ZBL": 7.0, "Kr–C": 0.3, "Molière": 9.2}, "of_the_methods_but_Hartree–Fock": {"spread_in_%_of_r²SCAN's_distance": 0.1, "against_ZBL": "all stop the atoms closer together"}}]}, "momentum_transfer_cross_section": {"about": "The classical scattering integral of 1 − cos θ over the impact area, at that energy in the centre-of-mass frame, by our own quadrature. A calculated curve counts only where it's positive, so the pair's attraction is left out. The nuclear stopping is the energy that the moving atom loses to one at rest, integrated over the impact area, and so is that area times half its loss in a head-on collision. It's for the elements' mean masses, and leaves out electronic stopping.", "values": [{"energy_eV": 100, "area_Å²": {"r²SCAN": 4.93, "LDA": 4.88, "PBE0": 4.94, "ωB97M-V": 4.95, "MP2": 4.9, "CCSD(T)": 4.97, "ZBL": 6.59, "Kr–C": 5.21, "Molière": 5.53}, "formulas'_errors_in_%_of_r²SCAN's_area": {"ZBL": 33.8, "Kr–C": 5.8, "Molière": 12.3}, "nuclear_stopping": {"Lu on Re": {"energy_in_the_laboratory_eV": 194, "eV_Å²": {"r²SCAN": 477.0, "ZBL": 639.0}}, "Re on Lu": {"energy_in_the_laboratory_eV": 206, "eV_Å²": {"r²SCAN": 508.0, "ZBL": 680.0}}}}, {"energy_eV": 300, "area_Å²": {"r²SCAN": 3.38, "LDA": 3.37, "PBE0": 3.39, "ωB97M-V": 3.39, "MP2": 3.38, "CCSD(T)": 3.4, "ZBL": 4.26, "Kr–C": 3.55, "Molière": 3.89}, "formulas'_errors_in_%_of_r²SCAN's_area": {"ZBL": 25.8, "Kr–C": 4.9, "Molière": 14.9}, "nuclear_stopping": {"Lu on Re": {"energy_in_the_laboratory_eV": 582, "eV_Å²": {"r²SCAN": 983.0, "ZBL": 1240.0}}, "Re on Lu": {"energy_in_the_laboratory_eV": 619, "eV_Å²": {"r²SCAN": 1050.0, "ZBL": 1320.0}}}}, {"energy_eV": 1000, "area_Å²": {"r²SCAN": 2.08, "LDA": 2.08, "PBE0": 2.08, "ωB97M-V": 2.08, "ZBL": 2.51, "Kr–C": 2.16, "Molière": 2.47}, "formulas'_errors_in_%_of_r²SCAN's_area": {"ZBL": 20.3, "Kr–C": 3.8, "Molière": 18.4}, "nuclear_stopping": {"Lu on Re": {"energy_in_the_laboratory_eV": 1940, "eV_Å²": {"r²SCAN": 2020.0, "ZBL": 2430.0}}, "Re on Lu": {"energy_in_the_laboratory_eV": 2064, "eV_Å²": {"r²SCAN": 2150.0, "ZBL": 2580.0}}}}, {"energy_eV": 3000, "area_Å²": {"r²SCAN": 1.25, "LDA": 1.24, "PBE0": 1.25, "ωB97M-V": 1.25, "ZBL": 1.45, "Kr–C": 1.27, "Molière": 1.49}, "formulas'_errors_in_%_of_r²SCAN's_area": {"ZBL": 16.3, "Kr–C": 1.8, "Molière": 19.9}, "nuclear_stopping": {"Lu on Re": {"energy_in_the_laboratory_eV": 5819, "eV_Å²": {"r²SCAN": 3620.0, "ZBL": 4210.0}}, "Re on Lu": {"energy_in_the_laboratory_eV": 6193, "eV_Å²": {"r²SCAN": 3850.0, "ZBL": 4480.0}}}}]}, "electronic_states": {"about": "In r²SCAN. The screening is the energy as a share of the bare nuclei's repulsion. The spin is the excess of electrons with one spin over those with the other, or 2S. Where S² is well over S(S + 1), the determinant mixes several spin states, and its spin needn't be the true ground state's. Other methods' spins are given where their lowest configuration's differs. A dipole is positive if the second atom's end is. The next configuration's energy is over the lowest's, and is given only where one that was run lies within 1 eV. It has to differ in its numbers of σ, π, δ or φ electrons, or of doubly filled orbitals.", "values": [{"distance_Å": 0.4, "screening": 0.0528, "electrons": "49 σ, 60 π, 28 δ, 9 φ", "spin": 2, "S²": 2.01, "highest_filled_level_eV": -3.45, "dipole_D": -2.96, "spin_in_other_methods": {"MP2": 0, "CCSD(T)": 0}, "next_configuration_eV": 0.6, "starts_tried": 23}, {"distance_Å": 0.45, "screening": 0.0414, "electrons": "48 σ, 62 π, 28 δ, 8 φ", "spin": 2, "S²": 2.01, "highest_filled_level_eV": -3.33, "dipole_D": 1.88, "spin_in_other_methods": {"PBE0": 4, "Hartree–Fock": 4}, "next_configuration_eV": 0.4, "starts_tried": 21}, {"distance_Å": 0.5, "screening": 0.0324, "electrons": "49 σ, 61 π, 28 δ, 8 φ", "spin": 0, "S²": 1.01, "highest_filled_level_eV": -2.16, "dipole_D": -0.7, "spin_in_other_methods": {"Hartree–Fock": 2}, "next_configuration_eV": 0.06, "starts_tried": 17}, {"distance_Å": 0.6, "screening": 0.0197, "electrons": "50 σ, 60 π, 28 δ, 8 φ", "spin": 0, "S²": 0.0, "highest_filled_level_eV": -4.63, "dipole_D": 0.93, "starts_tried": 7}, {"distance_Å": 0.7, "screening": 0.0123, "electrons": "50 σ, 60 π, 28 δ, 8 φ", "spin": 0, "S²": 0.0, "highest_filled_level_eV": -5.0, "dipole_D": 0.65, "starts_tried": 6}, {"distance_Å": 0.8, "screening": 0.00789, "electrons": "50 σ, 60 π, 28 δ, 8 φ", "spin": 0, "S²": 0.0, "highest_filled_level_eV": -6.1, "dipole_D": 0.28, "starts_tried": 5}, {"distance_Å": 0.9, "screening": 0.00511, "electrons": "50 σ, 60 π, 28 δ, 8 φ", "spin": 0, "S²": 0.0, "highest_filled_level_eV": -5.21, "dipole_D": 0.43, "starts_tried": 5}, {"distance_Å": 1.0, "screening": 0.00333, "electrons": "50 σ, 60 π, 28 δ, 8 φ", "spin": 0, "S²": 0.0, "highest_filled_level_eV": -4.66, "dipole_D": 0.52, "starts_tried": 7}, {"distance_Å": 1.1, "screening": 0.00219, "electrons": "50 σ, 60 π, 28 δ, 8 φ", "spin": 0, "S²": 0.0, "highest_filled_level_eV": -4.32, "dipole_D": 0.4, "starts_tried": 7}, {"distance_Å": 1.2, "screening": 0.00143, "electrons": "50 σ, 60 π, 28 δ, 8 φ", "spin": 0, "S²": 0.0, "highest_filled_level_eV": -4.13, "dipole_D": 0.08, "starts_tried": 14}, {"distance_Å": 1.3, "screening": 0.000927, "electrons": "50 σ, 60 π, 28 δ, 8 φ", "spin": 0, "S²": 0.0, "highest_filled_level_eV": -4.09, "dipole_D": -0.37, "starts_tried": 14}, {"distance_Å": 1.4, "screening": 0.000587, "electrons": "50 σ, 60 π, 28 δ, 8 φ", "spin": 0, "S²": 0.0, "highest_filled_level_eV": -3.79, "dipole_D": -0.9, "starts_tried": 14}, {"distance_Å": 1.5, "screening": 0.000361, "electrons": "50 σ, 60 π, 28 δ, 8 φ", "spin": 0, "S²": 0.0, "highest_filled_level_eV": -3.41, "dipole_D": -1.45, "next_configuration_eV": 0.81, "starts_tried": 15}, {"distance_Å": 1.6, "screening": 0.000215, "electrons": "50 σ, 60 π, 28 δ, 8 φ", "spin": 0, "S²": 0.0, "highest_filled_level_eV": -3.13, "dipole_D": -2.0, "spin_in_other_methods": {"Hartree–Fock": 2}, "next_configuration_eV": 0.09, "starts_tried": 18}, {"distance_Å": 1.8, "screening": 4.65e-05, "electrons": "51 σ, 60 π, 27 δ, 8 φ", "spin": 2, "S²": 2.03, "highest_filled_level_eV": -3.64, "dipole_D": -3.1, "spin_in_other_methods": {"Hartree–Fock": 4}, "next_configuration_eV": 0.55, "starts_tried": 18}, {"distance_Å": 2.0, "screening": -2.62e-05, "electrons": "52 σ, 60 π, 26 δ, 8 φ", "spin": 2, "S²": 2.35, "highest_filled_level_eV": -3.7, "dipole_D": -2.26, "spin_in_other_methods": {"Hartree–Fock": 4, "MP2": 0}, "next_configuration_eV": 0.32, "starts_tried": 27}, {"distance_Å": 2.2, "screening": -6.08e-05, "electrons": "52 σ, 60 π, 26 δ, 8 φ", "spin": 4, "S²": 6.08, "highest_filled_level_eV": -3.81, "dipole_D": -1.38, "spin_in_other_methods": {"LDA": 2, "MP2": 2, "CCSD(T)": 2}, "next_configuration_eV": 0.02, "starts_tried": 23}]}, "convergence_with_the_basis": [{"distance_Å": 0.6, "r²SCAN_eV": {"double_zeta": 2542.1, "triple_zeta": 2521.3, "quadruple_zeta": 2516.4}, "triple_over_quadruple_in_%": 0.2}, {"distance_Å": 1.0, "r²SCAN_eV": {"double_zeta": 260.5, "triple_zeta": 255.6, "quadruple_zeta": 253.0}, "triple_over_quadruple_in_%": 1.0}, {"distance_Å": 1.4, "r²SCAN_eV": {"double_zeta": 32.37, "triple_zeta": 32.15, "quadruple_zeta": 31.61}, "triple_over_quadruple_in_%": 1.7}, {"distance_Å": 1.8, "r²SCAN_eV": {"double_zeta": 2.079, "triple_zeta": 1.983, "quadruple_zeta": 1.929}, "triple_over_quadruple_in_%": 2.8}], "against_VASP": {"about": "How close VASP's PAW files can come. These are other runs than those above: r²SCAN without spin and with Fermi smearing of 0.3 eV, for the pair and its atoms, so that both codes treat spin and occupations alike. The values are free energies. VASP had its PBE-made files, a cubic box of 11 Å and the stated cutoff. Its error is against PySCF with all electrons, and includes those of its frozen cores, its overlapping spheres, its cutoff and its box, and that of PySCF's basis. The box's reached 3.5% in tests with Cs, at 3 eV. VASP's error is given as a percentage only where the all-electron repulsion is over 3 eV. A null is a run that didn't converge or finish, as VASP's may not where its spheres overlap far.", "values": [{"distance_Å": 1.2, "all_electrons_eV": 88.81, "VASP_eV": {"Lu_3 and Re at 400 eV": 45.52, "Lu and Re_pv at 400 eV": 157.3, "Lu and Re_sv_GW at 900 eV": 127.7}, "error_in_%": {"Lu_3 and Re at 400 eV": -48.7, "Lu and Re_pv at 400 eV": 77.2, "Lu and Re_sv_GW at 900 eV": 43.8}}, {"distance_Å": 1.3, "all_electrons_eV": 51.96, "VASP_eV": {"Lu_3 and Re at 400 eV": 27.36, "Lu and Re_pv at 400 eV": 94.06, "Lu and Re_sv_GW at 900 eV": 74.44}, "error_in_%": {"Lu_3 and Re at 400 eV": -47.3, "Lu and Re_pv at 400 eV": 81.0, "Lu and Re_sv_GW at 900 eV": 43.3}}, {"distance_Å": 1.4, "all_electrons_eV": 29.38, "VASP_eV": {"Lu_3 and Re at 400 eV": 15.52, "Lu and Re_pv at 400 eV": 53.39, "Lu and Re_sv_GW at 900 eV": 41.39}, "error_in_%": {"Lu_3 and Re at 400 eV": -47.2, "Lu and Re_pv at 400 eV": 81.7, "Lu and Re_sv_GW at 900 eV": 40.9}}, {"distance_Å": 1.5, "all_electrons_eV": 15.57, "VASP_eV": {"Lu_3 and Re at 400 eV": 7.95, "Lu and Re_pv at 400 eV": 28.38, "Lu and Re_sv_GW at 900 eV": 21.78}, "error_in_%": {"Lu_3 and Re at 400 eV": -48.9, "Lu and Re_pv at 400 eV": 82.3, "Lu and Re_sv_GW at 900 eV": 39.9}}, {"distance_Å": 1.6, "all_electrons_eV": 7.215, "VASP_eV": {"Lu_3 and Re at 400 eV": 3.172, "Lu and Re_pv at 400 eV": 13.67, "Lu and Re_sv_GW at 900 eV": 10.45}, "error_in_%": {"Lu_3 and Re at 400 eV": -56.0, "Lu and Re_pv at 400 eV": 89.4, "Lu and Re_sv_GW at 900 eV": 44.9}}, {"distance_Å": 1.8, "all_electrons_eV": -0.759, "VASP_eV": {"Lu_3 and Re at 400 eV": -1.79, "Lu and Re_pv at 400 eV": 0.746, "Lu and Re_sv_GW at 900 eV": 0.16}}, {"distance_Å": 2.0, "all_electrons_eV": -3.633, "VASP_eV": {"Lu_3 and Re at 400 eV": -3.933, "Lu and Re_pv at 400 eV": -3.241, "Lu and Re_sv_GW at 900 eV": -3.364}}, {"distance_Å": 2.2, "all_electrons_eV": -4.462, "VASP_eV": {"Lu_3 and Re at 400 eV": -4.596, "Lu and Re_pv at 400 eV": -4.326, "Lu and Re_sv_GW at 900 eV": -4.36}}, {"distance_Å": 2.4, "all_electrons_eV": -4.371, "VASP_eV": {"Lu_3 and Re at 400 eV": -4.426, "Lu and Re_pv at 400 eV": -4.305, "Lu and Re_sv_GW at 900 eV": -4.312}}]}, "notes_on_the_results": {"doubts": ["At 2, 2.2 Å a coupled-cluster amplitude is over 0.25, so one determinant describes the pair poorly, and MP2 and CCSD(T) are less sure there.", "At 1.5, 1.6, 1.8 Å MP2 is over 1.5 eV and over 10% from CCSD(T), so its second order isn't enough there."]}, "run_times": ["a free atom's levels in PySCF, in r²SCAN and then Hartree–Fock, to choose its frozen core, 2 runs (1 atoms): 18 to 19 s each on 16 vCPUs (AMD EPYC).", "all-electron runs of a free atom in PySCF: a search of its configurations in r²SCAN, and then LDA, PBE0, ωB97M-V, Hartree–Fock, MP2 and CCSD(T), 2 runs (1 atoms): 147 to 161 s each on 16 vCPUs (AMD EPYC).", "all-electron runs of the pair at each distance in PySCF: a search of its configurations in r²SCAN, and then LDA, PBE0, ωB97M-V, Hartree–Fock, MP2 and CCSD(T) (2 atoms): 28,713 s on 32 vCPUs (AMD EPYC).", "a search of the pair's configurations, in all-electron Hartree–Fock in PySCF (2 atoms): 21,250 s on 32 vCPUs (AMD EPYC).", "all-electron runs of a free atom in PySCF, from each high-spin filling of its s and d orbitals: r²SCAN, LDA, PBE0, ωB97M-V, Hartree–Fock, MP2 and CCSD(T), 2 runs (1 atoms): 150 to 289 s each on 16 vCPUs (AMD EPYC, Intel Xeon).", "all-electron r²SCAN single points without spin in PySCF, of the pair and its atoms (2 atoms): 1,132 s on 16 vCPUs (Intel Xeon)."]}